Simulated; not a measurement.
{"formula": "YAsO4", "space_group": "I4_1/amd", "property": "relaxed structure and ground state", "method": {"name": "SCAN", "program": "VASP 6.6.1", "in_general": "The crystal is relaxed with density functional theory in VASP, a plane-wave PAW code, using SCAN, a meta-GGA functional, with spin. DFT starts from a learned potential's guess (PET-MAD or PET-OMat) where that lies near the starting structure, and from the starting structure too where the guess goes far. A few collinear magnetic orders are tried wherever a moment survives, and the relaxation keeps the starting symmetry unless such an order lowers it. All this is at 0 K, for perfectly ordered crystals, without zero-point energy, spin–orbit coupling, a Hubbard U or long-range dispersion forces. VASP gives the energies, forces and stresses, and our own optimiser moves the atoms and the cell, with the stress corrected for the finite cutoff."}, "values": {"volume_Å3_per_atom": 13.05, "density_g_per_cm3": 4.83, "formation_energy_eV_per_atom": -2.629, "band_gap_eV": 4.71, "least_direct_gap_eV": 4.71, "magnetic_order": "none"}, "structure": {"origin_choice": 2, "cell": {"a": 7.057, "c": 6.289}, "sites": [["Y", "4a", 0, 0.75, 0.125], ["As", "4b", 0, 0.25, 0.375], ["O", "16h", 0, 0.0688, 0.2002]], "relaxed_in": "SCAN", "starting_structure": "a calculated one from the Materials Project", "before_relaxation": {"space_group": "I4_1/amd", "origin_choice": 2, "cell": {"a": 7.068, "c": 6.311}, "sites": [["Y", "4a", 0, 0.75, 0.125], ["As", "4b", 0, 0.25, 0.375], ["O", "16h", 0, 0.0682, 0.2]]}}, "notes_on_the_results": {"notes": ["Relaxed YAsO₄: space group I4_1/amd, 12 atoms in the primitive cell, 13.05 Å³ per atom, 4.83 g/cm³", "Neighbours: Y has 8 O (4 at 2.30 and 4 at 2.41 Å). As has 4 O at 1.69 Å [AsO₄ tetrahedron, angles 99 to 115°]. O has 1 As at 1.69 Å and 2 Y at 2.30 and 2.41 Å. The shortest Y–Y distance is 3.86 Å.", "Formation energy: −2.629 eV per atom, from hcp Y (space group P6_3/mmc, ferromagnetic in SCAN, unlike the real metal), grey As (space group R-3m) and O₂ molecules.", "Magnetism: no moments survive from a start with parallel spins.", "Band gap (SCAN): 4.71 eV, direct, at Γ."]}, "run_times": {"this_calculation": ["VASP, SCAN single point, 2 runs (12 atoms): 2.0 min (5×5×5 k-mesh) and 5.9 min (3×3×3 k-mesh, spin-polarised, light settings) on 4 vCPUs (AMD EPYC).", "The learned potential PET-OMat, finite-difference Hessian to precondition DFT's relaxation (12 atoms): 10 s on 4 vCPUs (AMD EPYC).", "VASP, SCAN relaxation (12 atoms, 3×3×3 k-mesh, 3 steps): 4.0 min on 4 vCPUs (AMD EPYC).", "VASP, SCAN single point with band energies (12 atoms, 4×4×4 k-mesh, bands at 79 k-points): 12 min on 4 vCPUs (AMD EPYC).", "Together these used 95 vCPU-minutes."]}}